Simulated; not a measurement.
{"series": "Ions by the loss of Cl from MCl(NEtMe), in the gas", "what_changes": "the central atom, M", "about": "These values are gathered from the members' own records, and the series may have further members that aren't given here. A pair of members is compared in the methods that have both. The methods disagree on it if two put it in opposite orders, each by more than any stated margin, and it's otherwise too close to tell if one is within that margin. Signs are counted likewise. A percentage is null where the mean size is within the margin. Agreement between methods doesn't show that they're right.", "quantities": [{"quantity": "the threshold at 0 K of dissociative attachment, with the electron on what is lost, in eV", "methods_and_checks": ["A threshold is the least energy that an electron has to bring for the parts at rest, with no barrier or resonance calculated, and a negative one means that the step gives out energy. Single points in PySCF, in a triple-zeta basis with diffuse functions (quadruple zeta for CCSD(T)), on ωB97X-D3(BJ) structures, with a shared spin–orbit shift and, unless the value is vertical, zero-point energy. A member may never have been made. Each ion has the lowest form that any start reached. Other isomers weren't searched for, and may lie lower. Thresholds of attachment aren't checked against measurements."], "members": [{"member": "e⁻ + MgCl(NEtMe) → Mg(NEtMe) + Cl⁻", "ωB97M-V": 1.38, "PBE0-D3(BJ)": 1.23, "r²SCAN-D4": 1.25, "B2GP-PLYP-D3(BJ)": 1.3, "CCSD(T)": 1.37}, {"member": "e⁻ + ZnCl(NEtMe) → Zn(NEtMe) + Cl⁻", "ωB97M-V": 1.07, "PBE0-D3(BJ)": 1.05, "r²SCAN-D4": 1.02, "B2GP-PLYP-D3(BJ)": 1.06, "CCSD(T)": 1.17}, {"member": "e⁻ + BCl(NEtMe) → B(NEtMe) + Cl⁻", "ωB97M-V": 0.06, "PBE0-D3(BJ)": 0.51, "r²SCAN-D4": 0.57, "B2GP-PLYP-D3(BJ)": 0.28, "CCSD(T)": 0.12}, {"member": "e⁻ + AlCl(NEtMe) → Al(NEtMe) + Cl⁻", "ωB97M-V": -0.4, "PBE0-D3(BJ)": -0.09, "r²SCAN-D4": 0.07, "B2GP-PLYP-D3(BJ)": -0.18, "CCSD(T)": -0.23}, {"member": "e⁻ + GaCl(NEtMe) → Ga(NEtMe) + Cl⁻", "ωB97M-V": -1.15, "PBE0-D3(BJ)": -0.97, "r²SCAN-D4": -0.9, "B2GP-PLYP-D3(BJ)": -1.05, "CCSD(T)": -1.09}, {"member": "e⁻ + InCl(NEtMe) → In(NEtMe) + Cl⁻", "ωB97M-V": -1.12, "PBE0-D3(BJ)": -1.0, "r²SCAN-D4": -0.93, "B2GP-PLYP-D3(BJ)": -1.15, "CCSD(T)": -1.21}, {"member": "e⁻ + SeCl(NEtMe) → Se(NEtMe) + Cl⁻", "ωB97M-V": -1.03, "PBE0-D3(BJ)": -0.94, "r²SCAN-D4": -0.99, "B2GP-PLYP-D3(BJ)": -1.03, "CCSD(T)": -0.98}, {"member": "e⁻ + TeCl(NEtMe) → Te(NEtMe) + Cl⁻", "ωB97M-V": -0.84, "PBE0-D3(BJ)": -0.77, "r²SCAN-D4": -0.84, "B2GP-PLYP-D3(BJ)": -0.84, "CCSD(T)": -0.79}], "agreement": {"margin": 0.05, "all methods": {"on_each_member's_sign": {"agree": 7, "disagree": 1}, "on_each_pair's_order": {"agree": 25, "disagree": 2, "too_close_to_tell": 1}}, "PBE0-D3(BJ) against ωB97M-V": {"on_each_member's_sign": {"agree": 8, "disagree": 0}, "on_each_pair's_order": {"agree": 26, "disagree": 0, "too_close_to_tell": 2}, "mean_difference": 0.131, "mean_absolute_difference_as_percent_of_the_mean_size": 19.7, "mean_absolute_difference_in_changes_between_members_as_percent_of_their_mean_size": 19.2}, "r²SCAN-D4 against ωB97M-V": {"on_each_member's_sign": {"agree": 7, "disagree": 1}, "on_each_pair's_order": {"agree": 25, "disagree": 2, "too_close_to_tell": 1}, "mean_difference": 0.16, "mean_absolute_difference_as_percent_of_the_mean_size": 23.3, "mean_absolute_difference_in_changes_between_members_as_percent_of_their_mean_size": 24.7}, "B2GP-PLYP-D3(BJ) against ωB97M-V": {"on_each_member's_sign": {"agree": 8, "disagree": 0}, "on_each_pair's_order": {"agree": 26, "disagree": 0, "too_close_to_tell": 2}, "mean_difference": 0.0525, "mean_absolute_difference_as_percent_of_the_mean_size": 9.4, "mean_absolute_difference_in_changes_between_members_as_percent_of_their_mean_size": 11.4}, "CCSD(T) against ωB97M-V": {"on_each_member's_sign": {"agree": 8, "disagree": 0}, "on_each_pair's_order": {"agree": 27, "disagree": 0, "too_close_to_tell": 1}, "mean_difference": 0.0488, "mean_absolute_difference_as_percent_of_the_mean_size": 8.4, "mean_absolute_difference_in_changes_between_members_as_percent_of_their_mean_size": 7.4}}}, {"quantity": "the threshold at 0 K of dissociative ionisation, in eV", "methods_and_checks": ["A threshold is the least energy that an electron has to bring for the parts at rest, with no barrier or resonance calculated, and a negative one means that the step gives out energy. Single points in PySCF, in a triple-zeta basis with diffuse functions (quadruple zeta for CCSD(T)), on ωB97X-D3(BJ) structures, with a shared spin–orbit shift and, unless the value is vertical, zero-point energy. A member may never have been made. Each ion has the lowest form that any start reached. Other isomers weren't searched for, and may lie lower. The check that follows covers only the members that are marked as within it. On 16 measured thresholds of dissociative ionisation (of halomethanes, three hydrides and three carbonyls), ωB97M-V is off by a mean of 0.25 eV (2.1%), which passes the limit of 3% that was set beforehand, as do its trends."], "members": [{"member": "e⁻ + MgCl(NEtMe) → Mg(NEtMe)⁺ (rearranged) + Cl + 2 e⁻", "note": "Mg(NEtMe)⁺ has 1 new Mg–C contact at a bonding distance (2.33 Å). So this value isn't comparable with an intact ion's.", "ωB97M-V": 11.49, "PBE0-D3(BJ)": 11.45, "r²SCAN-D4": 11.49, "B2GP-PLYP-D3(BJ)": 11.45, "CCSD(T)": 11.49}, {"member": "e⁻ + ZnCl(NEtMe) → Zn(NEtMe)⁺ + Cl + 2 e⁻", "note": "In ωB97M-V the form found of Zn(NEtMe)⁺ lies 1.65 eV above Zn and NEtMe⁺ (rearranged), so it's at best metastable, and a loose complex of those would be lower.", "ωB97M-V": 11.84, "PBE0-D3(BJ)": 11.61, "r²SCAN-D4": 11.65, "B2GP-PLYP-D3(BJ)": 11.74, "CCSD(T)": 11.99}, {"member": "e⁻ + BCl(NEtMe) → B(NEtMe)⁺ + Cl + 2 e⁻", "ωB97M-V": 11.76, "PBE0-D3(BJ)": 11.75, "r²SCAN-D4": 11.77, "B2GP-PLYP-D3(BJ)": 11.75, "CCSD(T)": 11.79}, {"member": "e⁻ + AlCl(NEtMe) → Al(NEtMe)⁺ + Cl + 2 e⁻", "ωB97M-V": 10.81, "PBE0-D3(BJ)": 11.03, "r²SCAN-D4": 11.25, "B2GP-PLYP-D3(BJ)": 11.03, "CCSD(T)": 11.11}, {"member": "e⁻ + GaCl(NEtMe) → Ga(NEtMe)⁺ + Cl + 2 e⁻", "ωB97M-V": 9.72, "PBE0-D3(BJ)": 9.75, "r²SCAN-D4": 9.91, "B2GP-PLYP-D3(BJ)": 9.81, "CCSD(T)": 9.88}, {"member": "e⁻ + InCl(NEtMe) → In(NEtMe)⁺ + Cl + 2 e⁻", "ωB97M-V": 9.27, "PBE0-D3(BJ)": 9.22, "r²SCAN-D4": 9.36, "B2GP-PLYP-D3(BJ)": 9.18, "CCSD(T)": 9.23}, {"member": "e⁻ + SeCl(NEtMe) → Se(NEtMe)⁺ + Cl + 2 e⁻", "ωB97M-V": 10.18, "PBE0-D3(BJ)": 10.22, "r²SCAN-D4": 10.19, "B2GP-PLYP-D3(BJ)": 10.0, "CCSD(T)": 10.02}, {"member": "e⁻ + TeCl(NEtMe) → Te(NEtMe)⁺ + Cl + 2 e⁻", "note": "The triplet of Te(NEtMe)⁺ lies too close to its singlet to be sure of its spin. In ωB97M-V, Te(NEtMe)⁺ is a mixture of spins (⟨S²⟩ is 0.25, against 0.00 for a pure singlet), and no energy is corrected for that.", "ωB97M-V": 10.15, "PBE0-D3(BJ)": 10.11, "r²SCAN-D4": 10.04, "B2GP-PLYP-D3(BJ)": 9.98, "CCSD(T)": 9.99}], "agreement": {"margin": 0.05, "all methods": {"on_each_member's_sign": {"agree": 8, "disagree": 0}, "on_each_pair's_order": {"agree": 26, "disagree": 1, "too_close_to_tell": 1}}, "PBE0-D3(BJ) against ωB97M-V": {"on_each_member's_sign": {"agree": 8, "disagree": 0}, "on_each_pair's_order": {"agree": 26, "disagree": 1, "too_close_to_tell": 1}, "mean_difference": -0.01, "mean_absolute_difference_as_percent_of_the_mean_size": 0.8, "mean_absolute_difference_in_changes_between_members_as_percent_of_their_mean_size": 11.7}, "r²SCAN-D4 against ωB97M-V": {"on_each_member's_sign": {"agree": 8, "disagree": 0}, "on_each_pair's_order": {"agree": 26, "disagree": 1, "too_close_to_tell": 1}, "mean_difference": 0.055, "mean_absolute_difference_as_percent_of_the_mean_size": 1.2, "mean_absolute_difference_in_changes_between_members_as_percent_of_their_mean_size": 18.8}, "B2GP-PLYP-D3(BJ) against ωB97M-V": {"on_each_member's_sign": {"agree": 8, "disagree": 0}, "on_each_pair's_order": {"agree": 26, "disagree": 0, "too_close_to_tell": 2}, "mean_difference": -0.035, "mean_absolute_difference_as_percent_of_the_mean_size": 1.1, "mean_absolute_difference_in_changes_between_members_as_percent_of_their_mean_size": 13.5}, "CCSD(T) against ωB97M-V": {"on_each_member's_sign": {"agree": 8, "disagree": 0}, "on_each_pair's_order": {"agree": 27, "disagree": 0, "too_close_to_tell": 1}, "mean_difference": 0.035, "mean_absolute_difference_as_percent_of_the_mean_size": 1.2, "mean_absolute_difference_in_changes_between_members_as_percent_of_their_mean_size": 16.5}}}, {"quantity": "the threshold at 0 K of dissociative attachment, with the electron on what remains, in eV", "methods_and_checks": ["A threshold is the least energy that an electron has to bring for the parts at rest, with no barrier or resonance calculated, and a negative one means that the step gives out energy. Single points in PySCF, in a triple-zeta basis with diffuse functions (quadruple zeta for CCSD(T)), on ωB97X-D3(BJ) structures, with a shared spin–orbit shift and, unless the value is vertical, zero-point energy. A member may never have been made. Each ion has the lowest form that any start reached. Other isomers weren't searched for, and may lie lower. Thresholds of attachment aren't checked against measurements."], "members": [{"member": "e⁻ + MgCl(NEtMe) → Mg(NEtMe)⁻ + Cl", "ωB97M-V": 3.8, "PBE0-D3(BJ)": 3.68, "r²SCAN-D4": 3.82, "B2GP-PLYP-D3(BJ)": 3.78, "CCSD(T)": 3.72}, {"member": "e⁻ + ZnCl(NEtMe) → Zn(NEtMe)⁻ + Cl", "ωB97M-V": 3.27, "PBE0-D3(BJ)": 3.27, "r²SCAN-D4": 3.27, "B2GP-PLYP-D3(BJ)": 3.26, "CCSD(T)": 3.32}, {"member": "e⁻ + InCl(NEtMe) → In(NEtMe)⁻ + Cl", "ωB97M-V": 2.37, "PBE0-D3(BJ)": 2.33, "r²SCAN-D4": 2.38, "B2GP-PLYP-D3(BJ)": 2.29, "CCSD(T)": 2.19}, {"member": "e⁻ + SeCl(NEtMe) → Se(NEtMe)⁻ + Cl", "ωB97M-V": 1.11, "PBE0-D3(BJ)": 1.23, "r²SCAN-D4": 1.21, "B2GP-PLYP-D3(BJ)": 1.09, "CCSD(T)": 1.01}, {"member": "e⁻ + TeCl(NEtMe) → Te(NEtMe)⁻ + Cl", "ωB97M-V": 1.1, "PBE0-D3(BJ)": 1.18, "r²SCAN-D4": 1.17, "B2GP-PLYP-D3(BJ)": 1.1, "CCSD(T)": 1.03}], "agreement": {"margin": 0.05, "all methods": {"on_each_member's_sign": {"agree": 5, "disagree": 0}, "on_each_pair's_order": {"agree": 9, "disagree": 0, "too_close_to_tell": 1}}, "PBE0-D3(BJ) against ωB97M-V": {"on_each_member's_sign": {"agree": 5, "disagree": 0}, "on_each_pair's_order": {"agree": 9, "disagree": 0, "too_close_to_tell": 1}, "mean_difference": 0.008, "mean_absolute_difference_as_percent_of_the_mean_size": 3.1, "mean_absolute_difference_in_changes_between_members_as_percent_of_their_mean_size": 7.9}, "r²SCAN-D4 against ωB97M-V": {"on_each_member's_sign": {"agree": 5, "disagree": 0}, "on_each_pair's_order": {"agree": 9, "disagree": 0, "too_close_to_tell": 1}, "mean_difference": 0.04, "mean_absolute_difference_as_percent_of_the_mean_size": 1.7, "mean_absolute_difference_in_changes_between_members_as_percent_of_their_mean_size": 3.4}, "B2GP-PLYP-D3(BJ) against ωB97M-V": {"on_each_member's_sign": {"agree": 5, "disagree": 0}, "on_each_pair's_order": {"agree": 9, "disagree": 0, "too_close_to_tell": 1}, "mean_difference": -0.026, "mean_absolute_difference_as_percent_of_the_mean_size": 1.1, "mean_absolute_difference_in_changes_between_members_as_percent_of_their_mean_size": 2.2}, "CCSD(T) against ωB97M-V": {"on_each_member's_sign": {"agree": 5, "disagree": 0}, "on_each_pair's_order": {"agree": 9, "disagree": 0, "too_close_to_tell": 1}, "mean_difference": -0.076, "mean_absolute_difference_as_percent_of_the_mean_size": 4.1, "mean_absolute_difference_in_changes_between_members_as_percent_of_their_mean_size": 6.5}}}]}